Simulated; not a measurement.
{"formula": "CaCuO2", "space_group": "P2_1/m", "property": "refractive index and optical absorption", "method": {"name": "r²SCAN by independent particles, moved to HSE06's gap, without excitons, local fields, phonons or spin–orbit coupling", "program": "dft", "known_error": "We have no test on magnets, and in our tests on 54 other crystals with direct gaps over 1.2 eV, it missed the refractive index measured below the gap by 3% on average."}, "notes": ["The onsets share the error of HSE06's gap. In our tests on nine magnetic oxides of copper, HSE06's gap was always wider than the measured one, by 1.4 eV on average.", "The remaining notes are on the crystal's structure and ground state.", "r²SCAN can choose the wrong magnetic order, or give one to a crystal that really has none."], "caution": "Some of these results are doubtful; see the notes after them.", "values": {"refractive_index_at_long_wavelengths": 2.22, "electronic_permittivity": 5.09, "refractive_index_at_589_nm": 2.41, "refractive_index_at_589_nm_by_polarisation": {"at 34° from a": 1.87, "at 48° from c": 2.12, "along b": 3.23}, "birefringence_at_long_wavelengths": 0.949, "birefringence_at_589_nm": 1.356, "abbe_number": 6.9, "onset_of_direct_absorption_at_1_per_μm_eV": 3.19, "onset_above_band_gap_eV": 0.16, "onset_of_direct_absorption_at_10_per_μm_eV": 3.21, "direct_absorption_at_589_nm_per_μm": 0, "efficiency_of_an_ideal_solar_cell_0.5_μm_thick_by_direct_absorption_percent": 2.7}, "structure": {"cell": {"a": 3.478, "b": 4.422, "c": 6.667, "beta": 104.43}, "sites": [["Ca", "2e", 0.2438, 0.25, 0.3585], ["Cu", "2e", 0.2817, 0.25, 0.8676], ["O", "2e", 0.6559, 0.25, 0.1203], ["O", "2e", 0.8694, 0.25, 0.6241]], "relaxed_in": "r²SCAN", "starting_structure": "a calculated one from the Open Quantum Materials Database"}, "ground_state": {"method": "r²SCAN", "program": "dft", "energy_above_hull_meV_per_atom": 99, "magnetic_order": "antiferromagnetic"}, "notes_on_the_results": {"notes": ["Every transition is moved up by 2.03 eV, which makes the least direct gap 3.19 eV, as in HSE06. The band gap in HSE06 is 3.02 eV, and without phonons nothing is absorbed between the two.", "The transition across r²SCAN's least direct gap is weak: its Kane energy 2|p|²/m is 0.03 eV, as a mean over polarisations. No transition at that point up to 3.0 eV higher has a mean Kane energy of 1 eV. But absorption is strong just above that gap, so the transition across the least direct gap doesn't describe the edge.", "Some polarisation reaches 1 per μm at 3.19 eV, and at 3.31 eV all of them do, a spread of 0.12 eV. The first polarisation lies at 5° from b and the last at 29° from a, 87° apart.", "Up to 10 eV, the mean ε₂, smoothed by 0.1 eV, has peaks of 18 at 3.4 eV, 1.9 at 5.9 eV and 3.8 at 8.5 eV.", "The mean indices, the absorption, its onsets and the efficiency are from n and k averaged over the three principal polarisations, whose permittivities are the eigenvalues of the complex tensor. The electronic permittivity is the mean of those eigenvalues in the static limit, and so needn't be the mean index squared.", "Sunlight (AM1.5G) offers 1.7 mA/cm² above the band gap of 3.02 eV, of which a film 500 nm thick on a mirror, with no reflection at its front, absorbs 1.1 by direct transitions. With only the radiative loss of a perfect absorber with that gap, a film's efficiency would be 2.7%. That is as uncertain as the absorption near the edge.", "The shift exceeds the gap that it corrects, so the strength of the absorption near the edge is uncertain. Where that absorption is strong, the index is uncertain too, even at long wavelengths. In a magnet one shift for all transitions is crude, and those within an ion's own shell, which colour many such crystals, are missing. Its magnetic order, with its orbitals, has less symmetry than the given structure, and so adds to any difference between polarisations. Domains, or warmth, would average that part out.", "The remaining notes are on the crystal's structure and ground state.", "Another structure of this formula, one from the Materials Project in space group P4/mmm, lies 91 meV per atom below the crystal.", "In its magnetic order, a distortion strains the crystal by up to 0.2% and shifts atoms by up to 0.03 Å, which is averaged out in the structure that is given.", "Without a U, the gap in r²SCAN of a compound with moments on an open d shell can be several times too narrow."]}, "run_times": {"this_property": ["HSE06 single point with band energies (16 atoms, 48 k-points, bands at 9 k-points, spin-polarised): 46 s on 16 vCPUs (AMD EPYC).", "r²SCAN single point with independent-particle optics (16 atoms, 210 k-points, 147 bands, k·p interpolation between the k-points, spin-polarised): 82 s on 16 vCPUs (AMD EPYC).", "r²SCAN single point with independent-particle optics (16 atoms, 210 k-points, 1 k-point for the optics, 41 empty bands, spin-polarised): 36 s on 16 vCPUs (AMD EPYC).", "Together these used 44 vCPU-minutes."]}}